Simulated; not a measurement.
{"formula": "VFe4Ga", "space_group": "Cmmm", "property": "electric field gradients and quadrupole couplings", "method": {"name": "r²SCAN", "program": "dft", "known_error": "In our tests on 74 crystals, none a known magnet or with a U, 83 quadrupole couplings lay typically 10% from the measured ones, but small ones can be far off, and in four salts with nearly degenerate d orbitals Fe's Mössbauer splittings were mostly 1.6 to 3 times too large."}, "notes": ["The gradients are for atoms at rest. Vzz is the tensor's principal value of largest size. A coupling is the size of eQVzz/h, for the isotope's tabulated quadrupole moment Q (Stone, IAEA, INDC(NDS)-0833, 2021). A site's number counts its element's sites in the structure's order.", "The gradients are those of the magnetic state, whose order, uneven filling of the orbitals or slight distortion can give a site a gradient or an asymmetry that the structure's symmetry forbids. Where it makes a site's atoms differ, the largest is given. An NQR line leaves out the hyperfine field of that order, which would split it.", "The remaining notes are on the crystal's structure and ground state.", "r²SCAN puts the magnetic metals Cr, Fe and Co too low in energy beside many of their compounds, so one that has been made can seem unstable, most of all where that element is among its competing phases.", "r²SCAN can give a metal moments that are too large, or that the real one lacks, and can choose the wrong order."], "caution": "Some of these results are doubtful; see the notes after them.", "values": {"sites": {"V": {"Vzz_1e21_V_per_m2": -1.8, "asymmetry": 0.59, "isotope": "51V", "quadrupole_coupling_size_MHz": 2.26, "highest_NQR_line_MHz": 0.466}, "Fe1": {"Vzz_1e21_V_per_m2": 1.11, "asymmetry": 0.63}, "Fe2": {"Vzz_1e21_V_per_m2": 2.4, "asymmetry": 0.53}, "Ga": {"Vzz_1e21_V_per_m2": 1.37, "asymmetry": 0.33, "Vzz_axis": "along b (towards a neighbouring Fe)", "isotope": "69Ga", "quadrupole_coupling_size_MHz": 5.68, "highest_NQR_line_MHz": 2.89}}}, "structure": {"cell": {"a": 4.138, "b": 8.538, "c": 4.184}, "sites": [["V", "2a", 0, 0, 0], ["Fe", "4i", 0, 0.3297, 0], ["Fe", "4j", 0, 0.174, 0.5], ["Ga", "2c", 0.5, 0, 0.5]], "relaxed_in": "r²SCAN", "starting_structure": "a calculated one from the Alexandria database"}, "ground_state": {"method": "r²SCAN", "program": "dft", "energy_above_hull_meV_per_atom": 22, "magnetic_order": "ferrimagnetic"}, "notes_on_the_results": {"notes": ["By Löwdin's projections, Ga's p orbital along the axis of Vzz holds 0.99 electrons, and the two across it 1.05 each on average. These counts move charge from anions to cations, so they compare only between sites with like neighbours, and to about 0.03 electron. In our tests an imbalance of under 0.2 electron followed the gradient poorly.", "At V, Fe1 and Fe2, a coarser mesh of k-points may change the gradient by up to a quarter, or by 0.04 × 10²¹ V/m² where it is small."]}, "run_times": {"this_property": ["r²SCAN single point with electric field gradients, 2 runs (6 atoms, spin-polarised): 64 s (2,430 k-points) and 2.3 min (5,400 k-points) on 16 vCPUs (Intel Xeon).", "r²SCAN single point (6 atoms, 1,152 k-points, spin-polarised): 2.2 min on 4 vCPUs (Intel Xeon).", "Together these used 63 vCPU-minutes."]}}